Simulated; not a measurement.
{"formula": "Ti4Ga5Al", "space_group": "P4/m", "property": "optical response and colour of a metal", "method": {"name": "r²SCAN", "program": "dft", "known_error": "In our tests on 21 metals, its reflectance near 633 nm missed the measured one by 4 percentage points in the median, but by 19 to 28 in copper, TiN and AuAl₂, and in an earlier test by 38 in VN."}, "notes": ["The spectrum is that of independent particles, without local fields or spin–orbit coupling. The free electrons' damping isn't calculated, but taken as 0.1 eV. The transitions between bands are smeared by 0.1 eV, and their lifetimes, which would smooth peaks and dips, are left out.", "A reflectance is a flat surface's at normal incidence, and the colour is that of its mirror reflection in daylight. They and ε are means over polarisations. The film is free-standing and has that mean ε, and the sunlight is AM1.5G. The sphere is far smaller than the wavelength, and a value for a range is a mean over photon energy.", "The lowest plasmon is taken as the first energy at which ε₁ rises through zero with an ε₂ under 2, or under 5 if that zero is sharp. The strongest peak of energy loss can lie far higher. Over 8 eV ε₁ often grazes zero, so the plasmon can be many eV wide, and another zero could have counted. Its energy hasn't been tested against measurement."], "values": {"unscreened_plasma_energy_of_free_electrons_eV": 3.65, "least_unscreened_plasma_energy_over_polarisations_eV": 3.07, "polarisation_of_plasmon_and_onset": "across c", "lowest_plasmon_eV": 16.24, "interband_onset_eV": null, "reflectance_percent": {"450 nm": 49, "550 nm": 50, "633 nm": 52, "650 nm": 52}, "permittivity_at_633_nm": {"ε1": 4.2, "ε2": 21}, "interband_ε2": {"0.5 eV": 48, "0.75 eV": 33, "1 eV": 31, "1.25 eV": 28, "1.5 eV": 23, "2 eV": 20, "3 eV": 17, "5 eV": 16}, "colour_CIELAB": {"L*": 76, "a*": 1, "b*": 1, "C*": 2}, "sunlight_absorbed_by_an_opaque_piece_percent": 46, "daylight_through_a_10_nm_film_percent": 23, "width_of_hyperbolic_range_eV": 0.0, "absorption_of_a_small_sphere_in_water_um2_per_um3": {"400 to 700 nm": 13, "700 to 1350 nm": 5.3}, "mean_interband_ε2_from_800_to_2500_nm": 31}, "structure": {"cell": {"a": 6.244, "c": 3.957}, "sites": [["Ti", "4j", 0.1223, 0.3025, 0], ["Ga", "1b", 0, 0, 0.5], ["Ga", "4k", 0.1872, 0.6022, 0.5], ["Al", "1c", 0.5, 0.5, 0]], "relaxed_in": "r²SCAN", "starting_structure": "a calculated one from the Open Quantum Materials Database"}, "ground_state": {"method": "r²SCAN", "program": "dft", "energy_above_hull_meV_per_atom": 8, "magnetic_order": "none"}, "notes_on_the_results": {"notes": ["The free electrons' plasma energy is 3.65 eV (3.9 across c and 3.1 along c). The plasmon is given for light polarised across c, where the crystal conducts best. That polarisation's ε₁ first rises through zero at 1.04 eV, but with an ε₂ of 30 that is too damped to count as a plasmon. The lowest zero that is sharp, or has little loss, is the plasmon at 16.24 eV.", "Up to 8 eV, the mean ε₂ of the transitions between bands has a local peak of 18 at 5.2 eV. For light polarised across c, the ε₂ of the transitions between bands is already over 1 at 0.3 eV, the lowest energy that is looked at, so no onset is given. A clear window, in which it stays under 1 just above the plasmon, is looked for only where the plasmon lies under 5 eV.", "At 633 nm, depending on the polarisation, it reflects 52% across c and 50% along c, a contrast of 2 points.", "The absorption of a small sphere of it in water has no strong, clear peak between 0.5 and 5 eV, but rises to 31 μm² per μm³ by 5 eV. The sphere's plasmon needs ε₁ near −3.5 and a small ε₂.", "From 5.12 eV to 5.62 eV, ε₁ is negative for one polarisation and positive for another, and that is the widest of several such stretches. But to count as hyperbolic it has to be larger in size than ε₂ in both, and no such range is 0.05 eV wide. Within that stretch it comes nearest at 5.18 eV, where ε is −2.1 + 21i across c and 1.3 + 13i along c.", "The remaining notes are on the crystal's structure and ground state.", "The crystal lies 8 meV per atom above another structure of this formula, one from OQMD in space group P4/m too but with its atoms arranged differently."]}, "run_times": {"this_property": ["r²SCAN single point with independent-particle optics (10 atoms, 400 k-points, 200-point k-mesh for the optics, 127 bands, k·p interpolation between the k-points): 82 s on 4 vCPUs (AMD EPYC)."]}}